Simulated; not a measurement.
{"formula": "Si3Cl8", "space_group": "F-43c", "property": "relaxed structure and formation energy", "method": {"name": "r²SCAN+rVV10", "program": "dft", "known_error": "On crystals of molecules or chains in our tests, it missed measured formation enthalpies by 0.07 eV per atom and volumes by 3% on average. Its competing phases and elements may have used any of our builds. Put on one zero, their energies agreed within 0.13 meV per atom in nine of ten, but about one magnetic run in fifty ended in another state."}, "notes": ["A learned potential took the relaxation's first steps, and DFT finished it. No distortion of lower symmetry was looked for, except any that an order of spins or orbitals brings, so the crystal may be unstable against one.", "The hull is built from a list of measured and predicted phases of these elements, in the same method. Most of those were relaxed by a learned potential and then loosely by DFT, which in a few left the potential's cell as it was.", "The cohesive energy is relative to free atoms, and not to free molecules.", "A label such as Si1 counts that element's sites, in the structure's order.", "The formation energy is relative to diamond Si and Cl₂ molecules.", "Our list of phases has no other structure of this formula, so none was compared.", "In a crystal of molecules, the gap in r²SCAN+rVV10 was typically 35 to 45% narrower than by G₀W₀ in our tests."], "values": {"formation_energy_eV_per_atom": -1.341, "energy_above_hull_meV_per_atom": 23, "cohesive_energy_eV_per_atom": 3.61, "band_gap_eV": 5.16, "gap_is_direct": true, "least_direct_gap_eV": 5.16, "density_g_per_cm3": 2.0, "volume_Å3_per_atom": 27.75, "magnetic_order": "none", "dimensions_of_bonding": 0, "is_polar": false, "nearest_neighbours_Å": {"Si–Cl": 2.02, "Si–Si": 2.34}, "neighbours": {"Si1": "4 Si at 2.34 Å [tetrahedron]", "Si2": "4 Cl at 2.02 Å [SiCl₄ tetrahedron]", "Si3": "3 Cl at 2.04 Å and 1 Si at 2.34 Å [SiCl₃, with angles of 109°]", "Cl1": "1 Si at 2.02 Å", "Cl2": "1 Si at 2.04 Å"}, "lowest_mixture_of_other_formulas": [{"formula": "SiCl4", "space_group": "P2_1/c", "share_of_atoms": 0.909, "formation_energy_eV_per_atom": -1.5, "structure_is_from": "the Materials Project"}, {"formula": "Si", "share_of_atoms": 0.091}], "energy_above_that_mixture_meV_per_atom": 23}, "structure": {"cell": {"a": 16.966}, "sites": [["Si", "8a", 0, 0, 0], ["Si", "8b", 0.25, 0.25, 0.25], ["Si", "32e", 0.0796, 0.0796, 0.0796], ["Cl", "32e", 0.3187, 0.3187, 0.3187], ["Cl", "96h", 0.0175, 0.1173, 0.1751]], "relaxed_in": "r²SCAN+rVV10", "before_relaxation": {"source": "a measured one from the Crystallography Open Database", "space_group": "F-43c", "cell": {"a": 17.344}, "sites": [["Si", "8a", 0, 0, 0], ["Si", "8b", 0.25, 0.25, 0.25], ["Si", "32e", 0.0776, 0.0776, 0.0776], ["Cl", "32e", 0.3151, 0.3151, 0.3151], ["Cl", "96h", 0.0177, 0.1155, 0.1681]]}}, "measured": ["Measured at an unlisted temperature: a = 17.344 Å (Fleming, Acta Crystallographica B 28, 1233, 1972; COD 2106953). The relaxed volume is 6.4% smaller. In the measured cell, the relaxed fractional coordinates put every atom within 0.13 Å of its measured place. One Si atom's 4 nearest Cl in the measured crystal lie at a mean of 1.96 Å, and in the relaxed one the same atoms lie at a mean of 2.02 Å. Either the calculation or the measurement may be at fault, since published coordinates are often much less sure than the cell."], "notes_on_the_results": {"notes": ["Its volume ends 6% smaller than in the measured structure from which it began. The calculation leaves out thermal and zero-point expansion.", "The strongest bonds, judged by their lengths, form separate Si₅Cl₁₂ and SiCl₄ groups, and the shortest contact between those is Cl–Cl at 3.55 Å.", "The relaxed crystal is itself among the listed phases, one from the Materials Project, and the Materials Project or the COD lists a sample in its space group.", "No moments survive from a start with parallel spins.", "The band gap is direct, at X."]}, "run_times": {"relaxation_and_ground_state": ["The learned potential PET-MAD, first guess at the structure, which DFT may not use (44 atoms): 14 s on 4 vCPUs (Intel Xeon).", "r²SCAN+rVV10 single point (44 atoms, 2×2×2 k-mesh, spin-polarised): 19 s on 16 vCPUs (Intel Xeon).", "r²SCAN+rVV10 relaxation, 2 runs (44 atoms): 19 s (2×2×2 k-mesh, 7 steps) and 28 s (4×4×4 k-mesh, 2 steps) on 16 vCPUs (Intel Xeon).", "r²SCAN+rVV10 single point with band energies, 2 runs (44 atoms, 2×2×2 k-mesh): 12 s (bands at 3 k-points) and 23 s (bands at 8 k-points) on 16 vCPUs (Intel Xeon).", "Together these used 28 vCPU-minutes."]}}